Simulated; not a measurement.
{"formula": "Ba3SrS4", "space_group": "P4/mmm", "property": "refractive index and optical absorption", "method": {"name": "r²SCAN+rVV10 by independent particles, moved to HSE06's gap, without excitons, local fields, phonons or spin–orbit coupling", "program": "dft", "known_error": "In our tests on 54 crystals with direct gaps over 1.2 eV, it missed the refractive index measured below the gap by 3% on average, while Abbe numbers were about a quarter too high, and absorption near the edge was often only half the measured."}, "notes": ["The onsets share the error of HSE06's gap. In our tests on 150 semiconductors to which it gave 1 to 4 eV, HSE06 missed the measured gap by 0.3 eV on average, and was up to about 1 eV too narrow in ionic ones.", "The remaining notes are on the crystal's structure and ground state.", "The gap in r²SCAN+rVV10 is typically 20 to 30% too narrow, by our tests."], "caution": "Some of these results are doubtful; see the notes after them.", "structure": {"cell": {"a": 4.464, "c": 12.599}, "sites": [["Ba", "1a", 0, 0, 0], ["Ba", "2h", 0.5, 0.5, 0.254], ["Sr", "1b", 0, 0, 0.5], ["S", "1c", 0.5, 0.5, 0], ["S", "1d", 0.5, 0.5, 0.5], ["S", "2g", 0, 0, 0.2575]], "relaxed_in": "r²SCAN+rVV10", "starting_structure": "a calculated one from the Open Quantum Materials Database"}, "values": {"refractive_index_at_long_wavelengths": 2.1, "electronic_permittivity": 4.39, "refractive_index_at_589_nm": 2.19, "birefringence_at_long_wavelengths": 0.0, "birefringence_at_589_nm": 0.0, "abbe_number": 15, "onset_of_direct_absorption_at_1_per_μm_eV": 3.26, "onset_above_band_gap_eV": 0.14, "onset_of_direct_absorption_at_10_per_μm_eV": 3.67, "direct_absorption_at_589_nm_per_μm": 0, "efficiency_of_an_ideal_solar_cell_0.5_μm_thick_by_direct_absorption_percent": 2.5}, "ground_state": {"method": "r²SCAN+rVV10", "program": "dft", "energy_above_hull_meV_per_atom": 20, "magnetic_order": "none"}, "notes_on_the_results": {"notes": ["Every transition is moved up by 0.61 eV, which makes the least direct gap 3.12 eV, as in HSE06. That is also its band gap.", "The transition across r²SCAN+rVV10's least direct gap, at Γ, is weak: its Kane energy 2|p|²/m is 0.29 eV, as a mean over polarisations (0.43 across c and 0.00 along c). That is summed over the 3 transitions within about 0.03 eV of the lowest. The first transition at that point whose mean Kane energy is 1 eV or more lies 0.18 eV higher.", "The polarisations' onsets lie close together: their spread, from where one reaches 1 per μm to where all do, is 0.03 eV.", "Up to 10 eV, the mean ε₂, smoothed by 0.1 eV, has a peak of 6.7 at 7.4 eV.", "Sunlight (AM1.5G) offers 1.3 mA/cm² above the band gap of 3.12 eV, of which a film 500 nm thick on a mirror, with no reflection at its front, absorbs 1.0. With only the radiative loss of a perfect absorber with that gap, a film's efficiency would be 2.5%.", "Spin–orbit coupling, which is left out, narrows the band gap by 0.05 eV, and may move the onsets by as much."]}, "run_times": {"this_property": ["HSE06 single point with band energies (8 atoms, 36 k-points, bands at 4 k-points): 16 s on 16 vCPUs (AMD EPYC).", "r²SCAN+rVV10 single point with independent-particle optics, 2 runs (8 atoms, 100 k-points): 22 s (1 k-point for the optics, 39 empty bands) and 3.3 min (65 empty bands, k·p interpolation between the k-points) on 4 vCPUs (AMD EPYC).", "Together these used 19 vCPU-minutes."]}}